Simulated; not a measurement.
{"formula": "Zr2Mo4In3C3", "space_group": "C2/c", "property": "relaxed structure and formation energy", "method": {"name": "r²SCAN", "program": "dft", "known_error": "On alloys and other crystals with few anions or none in our tests, it missed measured formation enthalpies by 0.05 eV per atom and volumes by 1.5% on average. Its competing phases and elements may have used any of our builds. Put on one zero, their energies agreed within 0.13 meV per atom in nine of ten, but about one magnetic run in fifty ended in another state."}, "notes": ["A learned potential took the relaxation's first steps, and DFT finished it. No distortion of lower symmetry was looked for, except any that an order of spins or orbitals brings, so the crystal may be unstable against one.", "The hull is built from a list of measured and predicted phases of these elements, in the same method. Most of those were relaxed by a learned potential and then loosely by DFT, which in a few left the potential's cell as it was.", "In our tests the cohesive energies of 22 transition metals missed by 0.4 eV per atom on average, and a compound carries its elements' errors in proportion.", "The states at the Fermi level are averaged over about 0.1 eV.", "A label such as Mo1 counts that element's sites, in the structure's order.", "The formation energy is relative to ω-Zr (lower in r²SCAN than its usual form), bcc Mo, tetragonal In and graphite.", "Our list of phases has no other structure of this formula, so none was compared."], "values": {"formation_energy_eV_per_atom": -0.346, "energy_above_hull_meV_per_atom": 40, "cohesive_energy_eV_per_atom": 5.67, "band_gap_eV": 0.0, "states_at_fermi_level_per_eV_per_atom": 0.5, "unenhanced_sommerfeld_coefficient_mJ_per_K2_per_mol_of_atoms": 1.17, "density_g_per_cm3": 8.37, "volume_Å3_per_atom": 15.64, "magnetic_order": "none", "dimensions_of_bonding": 3, "is_polar": false, "nearest_neighbours_Å": {"Mo–C": 2.12, "Zr–C": 2.29, "In–In": 2.97}, "neighbours": {"Zr": "3 C at 2.29 Å, 8 Mo at 3.01 to 3.24 Å, 3 In (1 at 3.04, 1 at 3.06 and 1 at 3.07 Å) and 1 Zr at 3.25 Å", "Mo1 and Mo2": "3 C at 2.12 to 2.14 Å, 5 Mo (2 at 2.79 to 2.81 and 3 at 3.19 to 3.23 Å), 3 In at 2.99 to 3.01 Å and 4 Zr at 3.01 to 3.24 Å", "In1 and In2": "4 In at 2.97 to 2.99 Å, 4 Mo at 2.99 to 3.01 Å and 2 Zr at 3.04 to 3.07 Å", "C1 and C2": "4 Mo at 2.12 to 2.14 Å and 2 Zr at 2.29 Å [CMo₄Zr₂ octahedron, angles 82 to 99°]"}, "lowest_mixture_of_other_formulas": [{"formula": "ZrC", "space_group": "Fm-3m", "share_of_atoms": 0.333, "formation_energy_eV_per_atom": -1.003, "structure_is_from": "the Materials Project"}, {"formula": "MoIn4", "space_group": "Im-3m", "share_of_atoms": 0.312, "formation_energy_eV_per_atom": -0.06, "structure_is_from": "Alexandria"}, {"formula": "Mo2C", "space_group": "Pbcn", "share_of_atoms": 0.25, "formation_energy_eV_per_atom": -0.132, "structure_is_from": "the Materials Project"}, {"formula": "Mo", "share_of_atoms": 0.104}], "energy_above_that_mixture_meV_per_atom": 40}, "structure": {"cell": {"a": 9.613, "b": 5.575, "c": 14.389, "beta": 103.17}, "sites": [["Zr", "8f", 0.0501, 0.0824, 0.9042], ["Mo", "8f", 0.1086, 0.4148, 0.0742], ["Mo", "8f", 0.2255, 0.4185, 0.4256], ["In", "4e", 0, 0.5263, 0.25], ["In", "8f", 0.1944, 0.1092, 0.2502], ["C", "4c", 0.25, 0.25, 0], ["C", "8f", 0.0839, 0.2504, 0.5001]], "relaxed_in": "r²SCAN", "before_relaxation": {"source": "a calculated one from the Open Quantum Materials Database", "space_group": "C2/c", "cell": {"a": 9.65, "b": 5.587, "c": 14.508, "beta": 103.06}, "sites": [["Zr", "8f", 0.0509, 0.0824, 0.9055], ["Mo", "8f", 0.1087, 0.4144, 0.0748], ["Mo", "8f", 0.2256, 0.418, 0.425], ["In", "4e", 0, 0.5339, 0.25], ["In", "8f", 0.1907, 0.1056, 0.25], ["C", "4c", 0.25, 0.25, 0], ["C", "8f", 0.0844, 0.2527, 0.5]]}}, "notes_on_the_results": {"notes": ["Through its 3 C, Zr shares edges with 1 Zr and 2 Mo, and corners with 1 Zr (Zr–C–Zr 180°) and 8 Mo. Through its 3 C, each Mo shares edges with 1 Zr and 2 Mo, and corners with 4 Zr and 5 Mo (Mo–C–Mo 98 to 180°). That count leaves out In.", "No lower state came from starting with parallel or opposed spins."]}, "run_times": {"relaxation_and_ground_state": ["The learned potential PET-MAD, first guess at the structure, which DFT may not use (24 atoms): 15 s on 4 vCPUs (Intel Xeon).", "r²SCAN single point, 14 runs: from 7 s (24 atoms, 96 k-points, light settings) to 62 s (24 atoms, 90 k-points, spin-polarised, light settings) on 16 vCPUs (Intel Xeon), summing to 6.6 min.", "r²SCAN relaxation (24 atoms, 120 k-points, 6 steps): 30 s on 16 vCPUs (Intel Xeon).", "r²SCAN single point with band energies (24 atoms, 120 k-points, bands at 164 k-points): 49 s on 16 vCPUs (Intel Xeon).", "Together these used 2.1 vCPU-hours."]}}